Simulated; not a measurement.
{"formula": "Ag2Zn2Ga7", "space_group": "C2/c", "property": "electric field gradients and quadrupole couplings", "method": {"name": "r²SCAN", "program": "dft", "known_error": "In our tests on 74 crystals, 83 quadrupole couplings of various elements lay typically 10% from the measured ones, and within 25% four times in five, though small ones can be far off."}, "notes": ["The gradients are for atoms at rest. Vzz is the tensor's principal value of largest size. A coupling is the size of eQVzz/h, for the isotope's tabulated quadrupole moment Q (Stone, IAEA, INDC(NDS)-0833, 2021). A site's number counts its element's sites in the structure's order."], "caution": "Some of these results are doubtful; see the notes after them.", "structure": {"cell": {"a": 6.633, "b": 11.451, "c": 10.812, "beta": 103.9}, "sites": [["Ag", "8f", 0.1285, 0.1756, 0.1662], ["Zn", "8f", 0.1093, 0.3403, 0.9814], ["Ga", "4e", 0, 0.572, 0.25], ["Ga", "8f", -0.0152, 0.1247, 0.624], ["Ga", "8f", 0.1276, 0.3654, 0.3609], ["Ga", "8f", 0.2588, 0.4387, 0.5978]], "relaxed_in": "r²SCAN", "starting_structure": "a calculated one from the Alexandria database"}, "values": {"sites": {"Ag": {"Vzz_1e21_V_per_m2": 6.04, "asymmetry": 0.72}, "Zn": {"Vzz_1e21_V_per_m2": 3.11, "asymmetry": 0.78, "isotope": "67Zn", "quadrupole_coupling_size_MHz": 9.16, "highest_NQR_line_MHz": 2.51}, "Ga1": {"Vzz_1e21_V_per_m2": 2.95, "asymmetry": 0.22, "Vzz_axis": "along b", "isotope": "69Ga", "quadrupole_coupling_size_MHz": 12.2, "highest_NQR_line_MHz": 6.15}, "Ga2": {"Vzz_1e21_V_per_m2": -7.89, "asymmetry": 0.79, "Vzz_axis": "at 22° to its shortest bond (to Ga)", "isotope": "69Ga", "quadrupole_coupling_size_MHz": 32.6, "highest_NQR_line_MHz": 17.9}, "Ga3": {"Vzz_1e21_V_per_m2": 6.37, "asymmetry": 0.33, "Vzz_axis": "at 76° to its shortest bond (to Ga)", "isotope": "69Ga", "quadrupole_coupling_size_MHz": 26.3, "highest_NQR_line_MHz": 13.4}, "Ga4": {"Vzz_1e21_V_per_m2": -5.25, "asymmetry": 0.86, "Vzz_axis": "at 22° to its shortest bond (to Ga)", "isotope": "69Ga", "quadrupole_coupling_size_MHz": 21.7, "highest_NQR_line_MHz": 12.1}}}, "ground_state": {"method": "r²SCAN", "program": "dft", "energy_above_hull_meV_per_atom": 90, "magnetic_order": "none"}, "notes_on_the_results": {"notes": ["By Löwdin's projections, Ga2's p orbital along the axis of Vzz holds 0.81 electrons, and the two across it 0.69 each on average; Ga3's p orbital along the axis of Vzz holds 0.64 electrons, and the two across it 0.78 each on average; Ga4's p orbital along the axis of Vzz holds 0.80 electrons, and the two across it 0.69 each on average. These counts move charge from anions to cations, so they compare only between sites with like neighbours, and to about 0.03 electron. In our tests an imbalance of under 0.2 electron followed the gradient poorly.", "At Ag and Zn, a coarser mesh of k-points may change the gradient by up to a quarter, or by 0.04 × 10²¹ V/m² where it is small.", "Where the asymmetry is near 1, Vzz's sign and axis say little.", "The remaining notes are on the crystal's structure and ground state.", "The crystal's relaxation moved far from the starting structure."]}, "run_times": {"this_property": ["r²SCAN single point with electric field gradients, 2 runs (22 atoms): 49 s (288 k-points) and 81 s (480 k-points) on 16 vCPUs (Intel Xeon).", "r²SCAN single point (22 atoms, 288 k-points): 53 s on 16 vCPUs (Intel Xeon).", "Together these used 49 vCPU-minutes."]}}